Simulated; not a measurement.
{"formula": "Cu4InGa", "space_group": "F-43m", "property": "electric field gradients and quadrupole couplings", "method": {"name": "r²SCAN", "program": "dft", "known_error": "In our tests on 74 crystals, 83 quadrupole couplings of various elements lay typically 10% from the measured ones, and within 25% four times in five, though small ones can be far off."}, "notes": ["The gradients are for atoms at rest. Vzz is the tensor's principal value of largest size. A coupling is the size of eQVzz/h, for the isotope's tabulated quadrupole moment Q (Stone, IAEA, INDC(NDS)-0833, 2021).", "Spin–orbit coupling is left out, which can move the gradients at and beside In. In our tests it moved some heavy elements' by next to nothing, and Bi's in Bi₂Se₃ by over half."], "values": {"sites": {"Cu": {"Vzz_1e21_V_per_m2": -6.86, "asymmetry": 0.0, "Vzz_axis": "along ⟨111⟩", "isotope": "63Cu", "quadrupole_coupling_size_MHz": 36.5, "highest_NQR_line_MHz": 18.3}, "In": {"Vzz_1e21_V_per_m2": 0.0}, "Ga": {"Vzz_1e21_V_per_m2": 0.0}}}, "structure": {"cell": {"a": 6.924}, "sites": [["Cu", "16e", 0.6248, 0.6248, 0.6248], ["In", "4a", 0, 0, 0], ["Ga", "4c", 0.25, 0.25, 0.25]], "relaxed_in": "r²SCAN", "starting_structure": "a calculated one from the Alexandria database"}, "ground_state": {"method": "r²SCAN", "program": "dft", "energy_above_hull_meV_per_atom": 87, "magnetic_order": "none"}, "notes_on_the_results": {"notes": ["Among the atoms of Cu, Vzz lies along 4 different directions.", "By Löwdin's projections, Cu's d orbitals hold 9.76 electrons, and dxy + dx²−y² − (dxz + dyz)/2 − dz² is 0.00, with z along the axis of Vzz. These counts move charge from anions to cations, so they compare only between sites with like neighbours, and to about 0.03 electron. A positive imbalance makes Vzz more positive, but uneven p orbitals, which aren't counted, often outweigh it."]}, "run_times": {"this_property": ["r²SCAN single point with electric field gradients, 2 runs (6 atoms): 17 s (13×13×13 k-mesh) and 21 s (17×17×17 k-mesh) on 4 vCPUs (AMD EPYC).", "r²SCAN single point (6 atoms, 10×10×10 k-mesh): 13 s on 4 vCPUs (AMD EPYC).", "Together these used 3.4 vCPU-minutes."]}}